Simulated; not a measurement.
{"property": "capture of carriers at a defect's level", "host": "crystalline InGaZnO₄, with Ga and Zn ordered in rows", "formula": "InGaZnO4", "space_group": "P2/m", "defect": "N on a site of O next to a vacancy of Zn", "symbol": "N_O–v_Zn", "level": "(+3/+2)", "series": ["Capture at the levels of N_O–v_Zn in crystalline InGaZnO₄, with Ga and Zn ordered in rows", "Capture at the (+3/+2) level of N_O in crystalline InGaZnO₄, with Ga and Zn ordered in rows, alone and with a neighbouring defect", "Capture at the (+3/+2) level of v_Zn in crystalline InGaZnO₄, with Ga and Zn ordered in rows, alone and with a neighbouring defect"], "method": "Every value is calculated by DFT, and not measured, in our plane-wave PAW DFT code. Each is under its method's name: the screened hybrid HSE06; DD-r²SCAN, which is r²SCAN with a share of 1/ε∞ = 0.247 of unscreened exact exchange; the middle-range hybrid HISS; or plain r²SCAN, whose gap is too narrow. The cell has 168 sites, on r²SCAN's lattice, with one mean-value k-point and smooth cutoffs centred on 510 eV (HSE06 and HISS) and 540 eV (DD-r²SCAN and r²SCAN). Each charge's start came from a search of many sites, shapes and spins in r²SCAN and HSE06, on an earlier build. HSE06 relaxed those starts. To find two states that a downhill path joins, one charge's structure is then given the other charge and relaxed. Each method relaxed both states at those spins, and followed each along the line through the minima, with closed shells kept unpolarised. Lower electronic states were searched for at both minima's structures, and not at the other points. The points take a looser SCF tolerance than the default, which moved a test's energy by under 0.2 meV. Where the carrier leaves its orbital on the defect, the difference of the two curves is extended as a straight line. Levels have Kumagai and Oba's correction (Phys. Rev. B 89, 195205), and count from that method's own band edges. The ions beyond the cell are added, as a second vibration that a point charge displaces, to the relaxation energies, Huang–Rhys factors, light, barriers and cross-sections. Cross-sections follow Alkauskas, Yan and Van de Walle (Phys. Rev. B 90, 075202), on each method's anharmonic curves. All take HSE06's electron–phonon coupling with the bands within 26 meV of the edge, uncorrected for the cell's charge, and a point charge's Sommerfeld factor at HSE06's harmonic mean mass. That analysis is by our own code. There is no spin–orbit coupling, dispersion term, vibrational entropy or narrowing of the gap by vibrations.", "lab_check": {"result": "This kind missed most of the marks that were set before it was compared with measurements. Only its levels passed. The figures are HSE06's, mostly for Si, Ge and GaN, and no gate oxide or silicon nitride was checked.", "levels": "Passed in HSE06 and DD-r²SCAN, and missed in the other two. 55 of 57 were found, and missed by 0.13 eV on average (10% of the gap), and by up to 0.67. DD-r²SCAN's missed by 0.13, HISS's by 0.18 and r²SCAN's by 0.28. Differences within a host missed by 0.14 eV, which is 90% of their mean size, though those over 0.2 eV had the right sign in 93% of pairs. The only three in oxides (Ga₂O₃ and ZnO) were all about 0.4 eV too shallow (34 to 71% of their depth). HSE06's gaps of GaN and AlN are 8% too narrow, and the other hybrids' 5 to 16% too wide. Oxides' gaps may be further off.", "relaxation_energies": "Missed. 20 were too large by 0.17 eV on average (53% of the measured mean), as an offset and not a factor, and the other hybrids' were larger still. In GaN about 0.07 eV of that comes from how the measured ones are defined. Changes within a host were good to 28%, and those over 0.1 eV had the right sign in 96% of pairs. Ten phonon energies were 37% too low, largely as they leave out the ions beyond the cell.", "light": "Missed. All 16 energies were too low, by 0.45 eV on average (17%; DD-r²SCAN's missed by 12% and HISS's by 11%) and by up to 1.3 in ZnO, though changes over 0.2 eV within a host all had the right sign. Ten widths in GaN were within 11% on average, but their order was unreliable.", "cross_sections": "Missed badly. 30 of 44 got a value. The 16 that release under three times their relaxation energy were off by a median factor of 10, and by up to 10⁵. The other 14 were off by a median factor of about 6,000, and by up to 10¹⁰ or more, nearly all too low, as were all 7 at attractive centres.", "barriers": "Missed. The cross-sections' own had a value for only 11, which missed by 0.02 eV on average, or as much as their size. Of the 16 classical barriers on the curves, 8 were under 0.1 eV, and the rest were 0.12 to 2.3 eV. So a high barrier or a small cross-section here doesn't show that the real capture is slow."}, "known_error": "A random sample, of 69 levels of 25 defects, was repeated in HSE06 in a cell about twice as large, at one k-point. In gaps over 2 eV the levels moved by 0.3% of the gap on average, the relaxation energies by 1.5% of their mean and the barriers by 5% of theirs. In narrower gaps those were 1.3%, 7% and 27%, the last mostly in a few cases. Cross-sections typically moved under twofold, but at worst by over 10⁵ (in Ge). By the later, fuller set of those repeats, about one in nine distances between the minima, and one in seven Huang–Rhys factors, moved by 10% or more. Searching 26 crossings in all coordinates changed their barriers by about 20% of their mean, and lowered 5 by over 0.1 eV. In a small cell, VASP's HSE06 repeated 172 sums of the two relaxation energies to 0.3% of their mean in the wider gaps, and to 0.5% in the narrower. In one more it ended in another electronic state, and was 55% higher. A barrier that rests on an extended curve is rough. Searching 61 defects again, with three times the random moves, found a lower state at 7 of their 183 stable charges (4%).", "definitions": "Q is the mass-weighted distance along the straight line from the higher charge's minimum (x = 0) to the lower's (x = 1). A charge's relaxation energy is its energy at the other's structure above its own minimum. Its phonon energy is from the cell's curvature along Q about that minimum, and its Huang–Rhys factor counts the phonons in its relaxation. A barrier on the curves is the least classical energy at which the two states meet, with the carrier at its band's edge. Tunnelling or a crossing off the line can make a real activation energy far lower, and a repulsive centre's field adds to it. Marcus's is (released − λ)²/4λ, for the mean relaxation energy λ, where the two are within twofold. A capture is inverted if it releases more than the final charge's relaxation energy. Light's energies are vertical ones, between the level and that band's edge. They're given where they lie in the gap and both charges keep the carrier on the defect, and don't show that it glows. A width is at half height, for a Gaussian. It takes one vibration along the line for all those in the cell, and so is narrower than they would give wherever soft and stiff ones both take part. A cross-section is for direct capture by many phonons alone, into one final structure, and is the coefficient over √(3kT/m), with the density-of-states mass. It leaves out capture through excited or hydrogen-like states, other vibrations, Auger capture and light, so a real one can be far larger. The carrier is taken to be in its band, though many oxides trap holes by themselves. A host's atom between the sites, with an empty site beside it, has sometimes just swung aside by about 1 Å, with its bonds whole. A small v is a vacancy.", "notes_with_values_in_HSE06_unless_they_name_another_method": ["Some of these results are doubtful; see the notes after them."], "band_gap_eV": {"HSE06": 3.02, "DD-r²SCAN": 4.08, "HISS": 4.04, "r²SCAN": 1.79}, "level_above_valence_band_eV": {"HSE06": 1.63, "DD-r²SCAN": 2.13, "HISS": 2.16, "r²SCAN": 0.66}, "distance_between_the_minima_u½Å": {"HSE06": 3.18, "DD-r²SCAN": 5.24, "HISS": 4.94, "r²SCAN": 2.93}, "longest_move_of_an_atom_Å": {"HSE06": 0.2, "DD-r²SCAN": 0.41, "HISS": 0.37, "r²SCAN": 0.19}, "part_of_each_relaxation_energy_from_ions_beyond_the_cell_eV": 0.26, "states": [{"charge": 3, "net_spin_μB": 0, "structure_in_HSE06": "One O lies between the sites, with 1 N at 1.21 Å, 2 O at 2.11 to 2.62 Å, 1 In at 2.59 Å and 1 Ga at 2.69 Å. One N lies between the sites, with 2 O at 1.21 to 1.27 Å. A 4-fold site of O is empty, 1.55 Å from the O and 2.62 Å from the N. A 5-fold site of Zn is empty, 1.19 Å from the O and 1.12 Å from the N. A 4-fold site of O is empty, 1.62 Å from the O and 1.36 Å from the N. Those two atoms are 1.21 Å apart.", "relaxation_energy_eV": {"HSE06": 1.44, "DD-r²SCAN": 1.53, "HISS": 1.61, "r²SCAN": 1.17}, "phonon_energy_meV": {"HSE06": 31, "DD-r²SCAN": 20, "HISS": 21, "r²SCAN": 31}, "Huang_Rhys_factor": {"HSE06": 42.0, "DD-r²SCAN": 67.0, "HISS": 69.0, "r²SCAN": 33.0}}, {"charge": 2, "net_spin_μB": 1, "structure_in_HSE06": "One O lies between the sites, with 1 N at 1.29 Å, 2 O at 2.22 to 2.62 Å, 1 In at 2.33 Å and 1 Ga at 2.65 Å. One N lies between the sites, with 2 O at 1.29 to 1.38 Å and 1 In at 2.32 Å. A 4-fold site of O is empty, 1.63 Å from the O and 2.74 Å from the N. A 5-fold site of Zn is empty, 1.30 Å from the O and 1.31 Å from the N. A 4-fold site of O is empty, 1.54 Å from the O and 1.29 Å from the N. Those two atoms are 1.29 Å apart.", "relaxation_is_a_rough_one_from_an_extended_curve_in": "HSE06 and r²SCAN", "relaxation_energy_eV": {"HSE06": 1.53, "DD-r²SCAN": 1.75, "HISS": 1.82, "r²SCAN": 1.3}, "phonon_energy_meV": {"HSE06": 35, "DD-r²SCAN": 26, "HISS": 28, "r²SCAN": 35}, "Huang_Rhys_factor": {"HSE06": 40.0, "DD-r²SCAN": 60.0, "HISS": 60.0, "r²SCAN": 34.0}}], "electron_capture": {"reaction": "N_O–v_Zn(+3) + e⁻ → N_O–v_Zn(+2)", "centre": "attractive", "energy_released_eV": {"HSE06": 1.39, "DD-r²SCAN": 1.95, "HISS": 1.88, "r²SCAN": 1.13}, "barrier_rests_on_an_extended_curve_in": "HSE06, DD-r²SCAN, HISS and r²SCAN", "barrier_on_the_curves_eV": {"HSE06": 0.0, "DD-r²SCAN": 0.01, "HISS": 0.0, "r²SCAN": 0.01}, "Marcus's_barrier_eV": {"HSE06": 0.0, "DD-r²SCAN": 0.01, "HISS": 0.0, "r²SCAN": 0.0}, "emitted_light_eV": {"DD-r²SCAN": 0.2, "HISS": 0.07}, "absorbed_light_that_frees_the_carrier_eV": {"HSE06": 2.82, "DD-r²SCAN": 3.49, "HISS": 3.49}, "doubts_on_the_cross_section": "An attractive centre often captures much faster through its hydrogen-like states.", "direct_multiphonon_cross_section_at_300_K_cm²": {"HSE06": 8.6e-15, "r²SCAN": 7.5e-15}, "in_HSE06": {"coupling_eV_per_u½Å": 0.0069, "coupling_taken_at": "N_O–v_Zn(+2)", "Sommerfeld_factor_at_300_K": 21.0, "coefficient_at_300_K_cm³_per_s": 2e-07, "cross_section_cm²": {"150 K": 2e-14, "450 K": 5e-15}, "its_activation_energy_near_300_K_eV": -0.03}}, "hole_capture": {"reaction": "N_O–v_Zn(+2) + h⁺ → N_O–v_Zn(+3)", "centre": "repulsive", "energy_released_eV": {"HSE06": 1.63, "DD-r²SCAN": 2.13, "HISS": 2.16, "r²SCAN": 0.66}, "barrier_on_the_curves_eV": {"HSE06": 0.01, "DD-r²SCAN": 0.08, "HISS": 0.06, "r²SCAN": 0.07}, "Marcus's_barrier_eV": {"HSE06": 0.0, "DD-r²SCAN": 0.04, "HISS": 0.03, "r²SCAN": 0.07}, "emitted_light_eV": {"HSE06": 0.2, "DD-r²SCAN": 0.6, "HISS": 0.56}, "absorbed_light_that_frees_the_carrier_eV": {"DD-r²SCAN": 3.88, "HISS": 3.98}, "no_cross_section": "No usable electron–phonon coupling was obtained."}, "agreement_between_methods": {"the_level_lies": {"in the gap's upper half": "HSE06, DD-r²SCAN and HISS", "in the gap's lower half": "r²SCAN"}, "the_lower_barrier_on_the_curves_is": {"neither, within 0.05 eV or both too high": "HSE06", "the electron's": "DD-r²SCAN, HISS and r²SCAN"}, "the_electron's_capture_is": {"not inverted": "HSE06 and r²SCAN", "inverted": "DD-r²SCAN and HISS"}, "the_hole's_capture_is": {"inverted": "HSE06, DD-r²SCAN and HISS", "not inverted": "r²SCAN"}, "range_of_λ_among_the_hybrids_as_percent_of_its_mean": 14}, "atoms_in_HSE06": {"orbital_that_takes_the_carrier": "By Löwdin's projections at x = 0.5 and one k-point, which can make like atoms differ, it has 47% on N1 (mostly p), 26% on O1 (mostly p) and 12% on O2 (mostly p), and 1% on the half of the atoms that is furthest from the defect.", "bonds_and_near_distances_that_change_most_Å_from_+3_to_+2": ["In3–N1 2.670 → 2.325", "In1–O1 2.591 → 2.332", "Ga3–O2 2.172 → 1.971", "Ga4–O8 2.393 → 2.231", "O3–O2 3.276 → 3.427", "O2–N1 1.275 → 1.381", "O1–N1 1.212 → 1.292", "O5–O2 2.820 → 2.897"], "columns": "atom | place at x = 0, in Å from the defect's middle | move to x = 1, in Å | moments at x = 0 and 1, in μB | Bader charges likewise", "nearest_atoms": ["O1 | -0.42 0.03 0.07 | -0.03 0.01 0.14 | 0.00 0.27 | -0.61 -0.74", "N1 | 0.47 -0.78 0.22 | -0.04 -0.10 0.17 | 0.00 0.52 | 0.54 0.17", "O2 | 0.49 -1.74 -0.63 | -0.08 -0.09 0.00 | 0.00 0.09 | -0.74 -0.86", "O3 | 2.31 0.98 -0.90 | 0.04 0.02 -0.02 | 0.00 0.01 | -1.32 -1.32", "Ga1 | -2.99 -0.22 -0.69 | 0.06 -0.01 0.02 | 0.00 0.00 | 1.96 1.96", "Zn1 | -1.07 3.04 -0.67 | 0.01 -0.02 -0.01 | 0.00 0.00 | 1.34 1.34", "In1 | -1.21 0.96 2.36 | 0.02 -0.05 -0.11 | 0.00 0.00 | 1.97 1.98", "O4 | -2.57 0.00 -2.60 | 0.02 0.00 0.00 | 0.00 0.00 | -1.32 -1.32", "O5 | 0.41 -0.13 -2.94 | 0.02 0.01 -0.03 | 0.00 0.00 | -1.31 -1.31", "Ga2 | -1.08 0.86 -3.34 | 0.01 0.00 0.01 | 0.00 0.00 | 1.96 1.96", "In2 | 2.36 0.98 2.47 | -0.02 -0.02 0.00 | 0.00 0.00 | 1.95 1.95", "In3 | 0.59 -2.13 2.52 | -0.03 0.04 -0.15 | 0.00 0.03 | 1.95 1.95", "O6 | -1.16 2.64 -2.76 | 0.00 0.00 0.00 | 0.00 0.00 | -1.32 -1.33", "O7 | -1.03 -0.96 3.17 | -0.02 -0.01 0.03 | 0.00 0.00 | -1.28 -1.29", "Ga3 | -1.26 -3.02 -0.69 | 0.07 0.05 0.03 | 0.00 0.02 | 2.00 2.00", "O8 | 0.60 -1.94 5.54 | -0.01 0.01 0.11 | 0.00 0.00 | -1.34 -1.33", "Ga4 | 0.58 -1.93 7.93 | 0.00 0.00 -0.05 | 0.00 0.00 | 1.99 1.99"]}, "curves_in_HSE06": {"columns": "x | Q in u½Å | the cell's energy in eV above its own minimum, of N_O–v_Zn(+3) | of N_O–v_Zn(+2). Brackets mark a point that the curve leaves out, as one charge's electrons are changing their state there or before it, and a dash one that wasn't obtained.", "points": ["-1.55 | -4.93 | 2.591 | –", "-1.13 | -3.59 | 1.395 | –", "-0.73 | -2.34 | 0.596 | –", "-0.35 | -1.11 | 0.137 | (1.478)", "0.00 | 0.00 | 0.000 | (1.227)", "0.25 | 0.79 | 0.071 | 0.737", "0.50 | 1.59 | 0.288 | 0.342", "0.75 | 2.38 | 0.654 | 0.089", "1.00 | 3.18 | 1.175 | 0.000", "1.32 | 4.19 | 2.056 | 0.160", "1.61 | 5.11 | 3.066 | 0.625", "1.89 | 5.99 | (4.224) | 1.430", "2.16 | 6.86 | (5.580) | 2.638"]}, "host_crystal": {"primitive_cell_Å": ["6.6346 0.0248 0.0275", "-1.6479 2.8543 0.0000", "1.6985 0.9806 8.6074"], "supercell_matrix": [[-2, -3, 1], [0, 3, -1], [-1, -3, -1]], "nearest_image_Å": 13.2, "means_over_directions_in_r²SCAN": {"optical_permittivity": 4.05, "static_permittivity": 11.9, "mean_longitudinal_optical_phonon_meV": 70}, "masses_of_one_band_and_valley_in_HSE06": {"electron": {"density_of_states": 0.25, "harmonic_mean": 0.25}, "hole": {"density_of_states": 2.1, "harmonic_mean": 1.7}}}, "notes_on_the_results": {"notes_with_values_in_HSE06_unless_they_name_another_method": ["In N_O–v_Zn(+3), N has left its site.", "The search for starts, in HSE06 or r²SCAN, met a state a little under its own lowest N_O–v_Zn(+3), at this charge or another, in which the host had rearranged further or another defect had formed. That state wasn't taken as a start.", "In N_O–v_Zn(+2), N has left its site.", "The search for starts, in HSE06 or r²SCAN, met a state a little under its own lowest N_O–v_Zn(+2), at this charge or another, in which the host had rearranged further or another defect had formed. That state wasn't taken as a start.", "In DD-r²SCAN and HISS the charge correction of N_O–v_Zn(+3) is large or fits poorly, so the level is less sure.", "In DD-r²SCAN and HISS an atom ended over 0.25 Å from its start, so the values are for another structure than HSE06's."]}, "run_times": ["HSE06 relaxation and search for lower electronic states in our DFT code, 3 runs (167 atoms): 34 to 39 s each on one H100.", "HSE06 in our DFT code: both charges' relaxations, the points of both curves, and the searches for lower electronic states (167 atoms): 238 s on one H100.", "HSE06 relaxation of the perfect supercell, and band edges in the primitive cell, in our DFT code (168 atoms): 20 s on one H200.", "HSE06 electron–phonon couplings with the band edges in our DFT code (167 atoms): 154 s on one H100.", "DD-r²SCAN in our DFT code: both charges' relaxations, the points of both curves, and the searches for lower electronic states (167 atoms): 261 s on one H100.", "DD-r²SCAN relaxation of the perfect supercell, and band edges in the primitive cell, in our DFT code (168 atoms): 27 s on one H200.", "HISS in our DFT code: both charges' relaxations, the points of both curves, and the searches for lower electronic states (167 atoms): 262 s on one H100.", "HISS relaxation of the perfect supercell, and band edges in the primitive cell, in our DFT code (168 atoms): 41 s on one H200.", "r²SCAN in our DFT code: both charges' relaxations, the points of both curves, and the searches for lower electronic states (167 atoms): 1,386 s on 32 vCPUs (AMD EPYC 9755).", "r²SCAN relaxation of the perfect supercell, and band edges in the primitive cell, in our DFT code (168 atoms): 18 s on 32 vCPUs (AMD EPYC)."]}